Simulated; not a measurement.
{"formula": "Eu(OH)F", "space_group": "C2/m", "property": "magnetic ground state among collinear orders", "method": {"name": "r²SCAN", "program": "dft", "known_error": "On compounds whose moments are Eu's in our tests, it told rightly whether a magnet has a net moment or is an antiferromagnet in 40 of 65, gave a net moment to 25 of the 51 antiferromagnets, and gave moments to all 6 that have no magnetic order. Its competing phases and elements may have used any of our builds. Put on one zero, their energies agreed within 0.13 meV per atom in nine of ten, but about one magnetic run in fifty ended in another state."}, "notes": ["The moments are spins alone, and a site's is that within a sphere whose radius is about 0.4 of its atom's shortest bond.", "r²SCAN can make the volume of a compound of divalent Eu 5% too small.", "r²SCAN puts europium's filled 4f states too high, so the real gap may be much wider than r²SCAN's."], "caution": "Some of these results are doubtful; see the notes after them.", "values": {"magnetic_order": "ferromagnetic", "kind_of_order_is_decided_in_this_method": true, "net_moment_μB_per_formula_unit": 7.0, "magnetisation_T": 1.47, "site_moments_μB": {"Eu": 6.7}, "list_of_orders": [{"order": "parallel spins", "energy_meV_per_magnetic_atom": 0}, {"order": "spins opposed in none of the Eu–Eu pairs at 3.92 Å, all at 3.95 Å and none at 4.06 Å", "energy_meV_per_magnetic_atom": 2.3}, {"order": "spins opposed in all of the Eu–Eu pairs at 3.92 Å, none at 3.95 Å and none at 4.06 Å", "energy_meV_per_magnetic_atom": 3.3}, {"order": "spins opposed in all of the Eu–Eu pairs at 3.92 Å, none at 3.95 Å and all at 4.06 Å", "energy_meV_per_magnetic_atom": 3.4}]}, "structure": {"cell": {"a": 8.681, "b": 3.972, "c": 6.653, "beta": 104.7}, "sites": [["Eu", "4i", 0.189, 0, 0.2349], ["O", "4i", 0.3732, 0, 0.5949], ["H", "4i", 0.4874, 0, 0.6215], ["F", "4i", 0.1229, 0, 0.8539]], "relaxed_in": "r²SCAN", "starting_structure": "a calculated one from the Open Quantum Materials Database"}, "ground_state": {"method": "r²SCAN", "program": "dft", "energy_above_hull_meV_per_atom": 94}, "notes_on_the_results": {"notes": ["By their coarse meshes of k-points, the list's energies can be several meV off.", "Another structure of this formula, one from OQMD in space group P6_3mc, lies 18 meV per atom below the crystal.", "Going by its formulas, the lowest mixture of competing phases holds more trivalent Eu than the crystal does. r²SCAN binds that ion too weakly, and so puts the crystal too low against that mixture.", "This is the lowest state found from 13 collinear starts. The list's distances and energies, per Eu, are from rougher runs with fewer k-points, on the structure relaxed from parallel spins. With the full k-points, and relaxed only where that promised a gain, the best other state lies 2.3 meV per Eu higher. The list leaves out further states, from +3.7 up."]}}